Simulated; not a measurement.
{"formula": "Ba3As4", "space_group": "Fdd2", "property": "dielectric response", "method": {"name": "r²SCAN perturbation theory for the field, and r²SCAN+rVV10 finite displacements for the vibrations, at 0 K", "program": "dft", "known_error": "In our tests against measurements, in r²SCAN, electronic permittivities of main-group and closed-shell compounds were typically 4% too high (65 crystals), and static ones under 20 were 4% off (85, mostly measured at room temperature)."}, "notes": ["In our tests on crystals that have gaps under 1.5 eV and no Pb or Bi, the electronic permittivity was up to 40% off.", "The indices and the reflectance, at normal incidence, hold well below the gap and above the vibrations, and the polarisability is by Clausius and Mossotti's relation. A single permittivity is a mean over directions, and the single index and the reflectance follow from the mean electronic permittivity. The principal indices are listed lowest first, and the birefringence is their spread.", "Tensors have x along a and y in the plane of a and b, and a Born tensor is that of the atom at its site's listed position, with a row for each direction of the field. An element's sites are numbered in the structure's order.", "The listed frequencies are harmonic, at Γ and transverse, with each degenerate set given once. Stability away from Γ wasn't calculated.", "The static permittivity is for a cell that keeps its shape, so it leaves out any part from a piezoelectric strain."], "caution": "Some of these results are doubtful; see the notes after them.", "values": {"static_permittivity": 16.2, "electronic_permittivity": 9.21, "ionic_permittivity": 7.03, "refractive_index": 3.04, "principal_refractive_indices": [2.823, 3.003, 3.264], "birefringence": 0.441, "reflectance_below_the_gap": 0.254, "electronic_polarisability_Å3_per_formula_unit": 40.0, "static_permittivity_tensor": [[18.3, 0, 0], [0, 17.1, 0], [0, 0, 13.4]], "electronic_permittivity_tensor": [[10.7, 0, 0], [0, 9.02, 0], [0, 0, 7.97]], "born_charges_e": [{"site": "Ba1", "mean": 2.34, "tensor": [[1.67, -1.17, 0], [-0.4, 2.46, 0], [0, 0, 2.9]]}, {"site": "Ba2", "mean": 2.54, "tensor": [[2.63, 0.24, 0.49], [-0.35, 2.72, 0.3], [0.25, 0.39, 2.27]]}, {"site": "As1", "mean": -1.04, "tensor": [[-0.6, 0.78, -0.67], [0.34, -1.13, -0.62], [-0.48, -0.38, -1.39]]}, {"site": "As2", "mean": -2.67, "tensor": [[-2.88, 0.61, -0.85], [0.37, -2.81, 0.52], [-0.17, -0.06, -2.33]]}], "infrared_active_frequencies_cm-1": [55, 56, 59, 62, 71, 77, 79, 79, 83, 85, 87, 94, 99, 111, 111, 112, 112, 115, 118, 125, 130, 130, 135, 138, 141, 181, 226, 230, 230], "permittivity_that_each_adds": [0.49, 0.51, 0.34, 0.04, 0.09, 0.01, 0.04, 0.0, 0.3, 0.47, 0.25, 0.06, 0.18, 0.22, 0.09, 1.26, 0.07, 0.03, 0.49, 0.74, 0.03, 0.69, 0.36, 0.0, 0.04, 0.01, 0.07, 0.02, 0.13], "other_optical_frequencies_cm-1": [47, 68, 80, 112, 113, 117, 119, 142, 179, 227], "highest_polar_longitudinal_frequency_cm-1": 235}, "structure": {"cell": {"a": 15.421, "b": 18.823, "c": 6.309}, "sites": [["Ba", "8a", 0, 0, 0], ["Ba", "16b", -0.001, 0.1675, 0.4907], ["As", "16b", 0.083, 0.0002, 0.4967], ["As", "16b", 0.0901, 0.3288, 0.498]], "relaxed_in": "r²SCAN+rVV10", "starting_structure": "a calculated one, made by putting other elements into a structure from the Materials Project or the Crystallography Open Database and relaxing it with the learned potential PET-OMat"}, "ground_state": {"method": "r²SCAN+rVV10", "program": "dft", "energy_above_hull_meV_per_atom": 0, "magnetic_order": "none"}, "notes_on_the_results": {"notes": ["The least direct gap is only 0.62 eV in r²SCAN+rVV10, whose gaps are usually too narrow, so the electronic permittivity and the figures that grow with it may be too large. In our tests r²SCAN's ε∞ was 7% above measurement in GaAs, but 29% in Cu₂O, whose band edge has d states.", "Of the 7.03 that the ions add to the mean permittivity, 1.26 comes from the vibration at 112 cm⁻¹ (kinetic energy 64% As and 36% Ba), 0.74 from that at 125 cm⁻¹ (67% As and 33% Ba) and 0.69 from that at 130 cm⁻¹ (60% As and 40% Ba). The lowest vibration that adds 0.1 or more is at 55 cm⁻¹ (61% Ba and 39% As), and adds 0.49. The polar vibrations' mean frequency, weighted by what each adds and taken over inverse squares, is 88 cm⁻¹.", "The lowest optical vibration's kinetic energy is 59% Ba and 41% As, and the highest one's 98% As.", "The remaining notes are on the crystal's structure and ground state.", "At its size, the gap in r²SCAN+rVV10 is typically 20 to 40% too narrow, by our tests, and can be under half the real one."]}, "run_times": {"this_property": ["r²SCAN+rVV10 finite-difference Γ-point phonons with their ground state (14 atoms, 81 k-points): 1.8 min on 16 vCPUs (AMD EPYC).", "r²SCAN DFPT permittivity and Born charges with their ground state (14 atoms, 81 k-points, further k-points of its own for the field's response): 2.3 min on 16 vCPUs (Intel Xeon).", "Together these used 65 vCPU-minutes."]}}